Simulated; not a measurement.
{"title": "On bare NiO(100), BBr₃ converts the oxide: one Ni atom leaves with Br ligands, and the rest of the reagent stays", "sort": "conversion", "process": "A model of a step in thermal atomic layer etching. Materials and reagents are varied systematically, so this pair needn't be a known or workable etch.", "surface": "bare NiO(100). The reacting atom is one of the top Ni atoms, chosen for its low coordination. It starts with 5 O as neighbours.", "notation": "Each energy is that of its equation's right side less the left, so it's negative where energy is released. What isn't in square brackets is a gas.", "series": [{"series": "On oxides, BBr₃ converts the oxide: a metal atom leaves with Br ligands, and the rest of the reagent stays", "what_changes": "the surface", "here": "bare NiO(100)"}, {"series": "On the (100) face of a rock-salt oxide, BBr₃ converts the oxide: a metal atom leaves with Br ligands, and the rest of the reagent stays", "what_changes": "the compound", "here": "NiO"}], "method": {"slab": "The slab was cut from the crystal, at r²SCAN+rVV10's lattice, as a stoichiometric and nonpolar one whose ending the learned potential PET-MAD chose. Both its sides were relaxed in r²SCAN+rVV10 before its lowest atoms were held. Its ions start in high spin, in an antiferromagnetic order. The searches for lower electronic states keep that order, and no Hubbard U is used. For this record DFT relaxed all but the 64 held atoms of the slab's 160 (Ni₈₀O₈₀), in a periodic cell of 11.75 by 12.08 Å at 76° (1.38 nm²) that is 27.5 Å high.", "dft": "Plane-wave PAW DFT in our DFT code, with a cutoff of 570 eV (around which the plane waves fade out), the Γ point alone, Gaussian smearing of 0.02 eV and a dipole correction. Each gas is one molecule in a box, at the same cutoff. Structures were converged on r²SCAN+rVV10's own forces, to 0.03 eV/Å unless a doubt says otherwise, by our optimiser, in which a learned potential only chooses the next point. Each energy is then a single point with a search for lower electronic states, magnetic ones included. The values in HSE06-D3(BJ), rev-vdW-DF2, RPBE and ωB97M-V are such single points on r²SCAN+rVV10's structures, and not those methods' own minima or saddles. RPBE has no dispersion term, so can put a state that dispersion binds, as it does a large adsorbed molecule, far too high.", "search": "Each changed surface was searched with the potential PET-MAD-S 1.6, learned from r²SCAN without spin, with D3(BJ) added, in 432 relaxations from random starts, short hot dynamics, ligands placed anew and hops of anions. That potential was shown Mg in place of Ni. The lowest forms were then annealed and ranked again by a second learned potential, for further starts. Only forms in which every ligand is whole and bonded to some metal atom or the new centre, and no other metal atom has moved by over 1.6 Å, were counted. Those counts include a deeper search, from new starts and with more moves of anions, for the surface with 1 B in place of its Ni atom, and 1 Br adsorbed. Molecules' shapes and spins were searched with the learned potential OrbMol-v2. DFT relaxed the lowest one or few of each, and its own lowest is given. A lower form may exist."}, "known_errors": ["This sort of step hasn't been checked against measurements on surfaces.", "A search with twice the effort and another seed led DFT to a form of one of the changed surfaces over 0.1 eV lower in 11 of 46 repeated cases (by up to 1.33 eV). Those repeats were made without any deeper search. On halides, slabs with 1.5 to 2.1 times the atoms changed 12 cases' energies by 0.076 eV on average (2.1% of their mean size), and by at most 0.22. VASP, on the same structures and where it found the same total moments, changed 26 cases' energies by 0.035 eV on average (1.3% of their mean size), and by at most 0.18. A finer k-mesh changed 24 cases' energies by 0.007 eV on average (0.2% of their mean size), and by at most 0.08.", "With two or more ligands on the atom, one search alone can miss a far lower form. ", "Molecules and crystals passed our check of the changes between like cases, against measured or tabulated enthalpies, which include the vibrations that these energies lack. r²SCAN+rVV10's mean errors, with their shares of the enthalpies' mean size, were 0.17 eV (5%) for 19 sublimations of halides, 0.10 eV (9%) for 13 gaseous dimers and adducts, 0.31 eV (33%) for 9 gas reactions that each exchange two to four F for Cl (half of it from InF₃ alone) and 0.33 eV (35%) for 4 reactions that form gaseous acetylacetonates. In the first two groups its values mostly lie above the enthalpies. On r²SCAN+rVV10's structures the four shares were 4, 8, 50 and 52% in HSE06-D3(BJ); 11, 10, 39 and 46% in rev-vdW-DF2; 43, 42, 41 and 53% in RPBE; 4, 5, 35 and 24% in ωB97M-V.", "Energies are electronic ones, extrapolated to no smearing, with no zero-point, thermal or entropy terms and no spin–orbit coupling. They hold for this slab and coverage, and the slab's size wasn't varied for this case.", "These are differences between minima. No barrier was calculated, nor any decomposition of the ligands, and each gas is the one written molecule, though some would condense or form larger ones.", "A conversion counts from the free reagent and the bare surface, so it includes the binding of all that stays. The merely adsorbed reagent may lie far lower, so a negative value doesn't show that the oxide is etched."], "values": [{"quantity": "energy of the conversion", "definition": "[the starting surface] + BBr₃ → [the surface with 1 B in place of its Ni atom, and 1 Br adsorbed] + NiBr₂", "eV": {"r²SCAN+rVV10": -0.49, "HSE06-D3(BJ)": -0.6, "rev-vdW-DF2": -1.22, "RPBE": -1.21, "ωB97M-V": -0.55}, "agreement": "The 4 methods with dispersion agree on the sign, and span 0.73 eV, or 149% of r²SCAN+rVV10's value. RPBE, without dispersion, has the same sign as r²SCAN+rVV10."}], "notes": ["HSE06-D3(BJ)'s values are less sure, since the program warned of the starting surface and the surface with 1 B in place of its Ni atom, and 1 Br adsorbed (dispersion reference change).", "D3's coefficients for Ni switch near these structures, by a step of about 0.07 eV for each such atom, so HSE06-D3(BJ)'s values, and any that build on them, are less sure."], "states": {"about": "All of these are r²SCAN+rVV10's, unless a key names another method. An atom's number is its place in the cell, and a bonded neighbour is any atom within about 1.3 times the sum of the covalent radii. Atoms' moments are Hirshfeld's. A slab's gap and edges are those of the whole thin slab at its k-points, surface states and underside included, so they aren't the material's own. Where a molecule has no bound empty level, its LUMO is a state of its box. The dipole is the whole cell's, and is positive where its positive end is on top. Numbers differ from state to state. Positions are those of the reacting atom, its ligands and their bonded neighbours, or of the atoms around a vacancy, with the vacuum along +z.", "each": [{"state": "the starting surface", "formula": "Ni₈₀O₈₀", "bonded_neighbours_Å": {"Ni76": "O123 2.05, O131 2.07, O142 2.07, O139 2.08, O138 2.08"}, "bonds_that_tie_it_to_the_surface_Å": {"Ni76": [2.05, 2.07, 2.07, 2.08, 2.08]}, "bader_charges_e": {"Ni76": 1.24}, "moments_muB": {"cell": 0.0, "Ni76": -1.6, "sizes on the other Ni": "1.55 to 1.60"}, "gap_eV": {"r²SCAN+rVV10": 1.92, "HSE06-D3(BJ)": 3.71}, "band_edges_from_the_vacuum_eV": {"r²SCAN+rVV10": {"highest_filled": -4.81, "lowest_empty": -2.89}, "HSE06-D3(BJ)": {"highest_filled": -5.58, "lowest_empty": -1.87}}, "dipole_e_Å": 0.0, "positions_Å": "Ni76 4.41 7.27 14.25; O123 4.41 7.30 12.20; O131 2.94 5.81 14.26; O138 2.94 8.74 14.26; O139 5.88 8.74 14.26; O142 5.88 5.81 14.26"}, {"state": "BBr₃", "formula": "BBr₃", "bonded_neighbours_Å": {"B1": "Br4 1.90, Br3 1.90, Br2 1.90"}, "bader_charges_e": {"B1": 1.73, "Br4": -0.58}}, {"state": "the surface with 1 B in place of its Ni atom, and 1 Br adsorbed", "formula": "Ni₇₉BO₈₀Br", "other_starts_relaxed_by_dft_lie_higher_by_eV": [0.02, 0.02, 0.04, 0.08], "bonded_neighbours_Å": {"B160": "O137 1.38, O130 1.38, O122 1.43"}, "bonds_that_tie_it_to_the_surface_Å": {"B160": [1.38, 1.38, 1.43]}, "ligands'_bonds_to_metal_atoms_Å": ["Br: Br161–Ni66 2.59, Br161–Ni78 2.54"], "bader_charges_e": {"B160": 2.4, "Br161": -0.58}, "moments_muB": {"cell": 2.0, "B160": 0.01, "sizes on the other Ni": "1.55 to 1.62"}, "gap_eV": {"r²SCAN+rVV10": 1.59, "HSE06-D3(BJ)": 3.42}, "band_edges_from_the_vacuum_eV": {"r²SCAN+rVV10": {"highest_filled": -5.4, "lowest_empty": -3.81}, "HSE06-D3(BJ)": {"highest_filled": -6.3, "lowest_empty": -2.88}}, "dipole_e_Å": -0.7, "positions_Å": "Ni66 1.34 7.42 14.50; Ni78 1.39 10.21 14.42; O122 4.42 7.26 12.50; O130 3.18 6.10 14.23; O137 3.20 8.50 14.14; B160 3.71 7.28 13.75; Br161 1.49 8.92 16.61"}, {"state": "NiBr₂", "formula": "NiBr₂", "bonded_neighbours_Å": {"Ni1": "Br3 2.18, Br2 2.18"}, "bader_charges_e": {"Ni1": 0.85, "Br2": -0.43, "Br3": -0.43}, "moments_muB": {"molecule": 2.0, "Ni1": 1.53, "Br2": 0.24, "Br3": 0.24}, "homo_lumo_gap_eV": {"r²SCAN+rVV10": 1.97, "HSE06-D3(BJ)": 3.45}, "positions_Å": "Ni1 8.01 8.00 8.00; Br2 8.10 9.82 9.19; Br3 7.91 6.18 6.81"}]}, "run_times": ["r²SCAN+rVV10 relaxation in our DFT code, with the learned potential PET-MAD choosing the steps, 6 runs (160 to 161 atoms): 346 to 3,111 s each on 16 vCPUs (AMD EPYC, Intel Xeon).", "r²SCAN+rVV10 single point in our DFT code, with a search for lower electronic states, 6 runs (160 to 161 atoms): 182 to 1,130 s each on 16 vCPUs (AMD EPYC, Intel Xeon).", "search for low forms with the learned potential PET-MAD and D3(BJ), 4 runs (161 atoms): 1,341 to 3,890 s each on 16 vCPUs (AMD EPYC, Intel Xeon).", "search for low forms with the learned potential PET-MAD and D3(BJ) (160 atoms): 2,071 s on 32 vCPUs (AMD EPYC).", "rev-vdW-DF2 single point in our DFT code, with a search for lower electronic states, 2 runs (160 to 161 atoms): 80 to 175 s each on 16 vCPUs (AMD EPYC).", "RPBE single point in our DFT code, with a search for lower electronic states, 2 runs (160 to 161 atoms): 66 to 141 s each on 16 vCPUs (AMD EPYC, Intel Xeon 6975P-C).", "HSE06-D3(BJ) single point in our DFT code, with a search for lower electronic states (160 atoms): 31 s on one H200.", "ωB97M-V single point in our DFT code, with a search for lower electronic states (160 atoms): 80 s on one H200.", "search for a molecule's low forms with the learned potential OrbMol-v2, 2 runs (3 to 4 atoms): 10 to 11 s each on 8 vCPUs (AMD EPYC, Intel Xeon).", "r²SCAN+rVV10 relaxation of a molecule in our DFT code, with the learned potential OrbMol-v2 choosing the steps, 2 runs (3 to 4 atoms): 14 to 132 s each on 16 vCPUs (AMD EPYC).", "r²SCAN+rVV10 single point of a molecule in our DFT code, with a search for lower electronic states (4 atoms): 34 s on 8 vCPUs (AMD EPYC).", "rev-vdW-DF2 single point of a molecule in our DFT code, with a search for lower electronic states (4 atoms): 21 s on 8 vCPUs (AMD EPYC).", "RPBE single point of a molecule in our DFT code, with a search for lower electronic states (4 atoms): 10 s on 8 vCPUs (AMD EPYC).", "HSE06-D3(BJ) single point of a molecule in our DFT code, with a search for lower electronic states (4 atoms): 11 s on one H200.", "ωB97M-V single point of a molecule in our DFT code, with a search for lower electronic states (4 atoms): 12 s on one H200.", "anneals by molecular dynamics, and relaxations with a learned potential, and not DFT (161 atoms): 134 s on one shared H100.", "HSE06-D3(BJ) single point in our DFT code, with a search for lower electronic states (161 atoms): 40 s on one H100.", "ωB97M-V single point in our DFT code, with a search for lower electronic states (161 atoms): 108 s on one H100.", "r²SCAN+rVV10 single point of a molecule in our DFT code, with a search for lower electronic states (3 atoms): 176 s on 16 vCPUs (Intel Xeon).", "rev-vdW-DF2 single point of a molecule in our DFT code, with a search for lower electronic states (3 atoms): 207 s on 16 vCPUs (Intel Xeon).", "RPBE single point of a molecule in our DFT code, with a search for lower electronic states (3 atoms): 31 s on 16 vCPUs (AMD EPYC 9755).", "HSE06-D3(BJ) single point of a molecule in our DFT code, with a search for lower electronic states (3 atoms): 58 s on 16 vCPUs (AMD EPYC).", "ωB97M-V single point of a molecule in our DFT code, with a search for lower electronic states (3 atoms): 139 s on 16 vCPUs (Intel Xeon)."]}